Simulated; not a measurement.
{"formula": "IrAs3", "space_group": "Im-3", "property": "point defect", "of": {"defect": "Ge on As's site"}, "method": {"name": "HSE06 supercell at one k-point, with the atoms held where r²SCAN left them after a search in PBEsol, and corrected for its size", "program": "VASP 6.6.1, with our DFT code for the band gap and the permittivities, and pydefect 0.10.1 for the correction", "known_error": "Only two deep acceptors' levels were checked, which were 0.06 and 0.13 eV deeper than measured."}, "notes": ["Charges from +1 to −1 were calculated, in a supercell of 64 atoms whose images lie 12.0 Å apart. There, at one mean-value k-point, away from Γ, VASP relaxed eight defect structures with PBEsol, and then, with r²SCAN, the best at each charge that the defect held. A relaxation stops, often at its first step in the second functional, once it is predicted to gain under 4 meV more in the first or 8 meV in the second, and that gain is counted. One that runs out of steps may have up to 50 meV left. The size correction (after Kumagai and Oba) uses a static permittivity of 18.9, from our DFT code's perturbation theory with r²SCAN. That functional gives this crystal a direct gap of only 0.39 eV, so the permittivity is a rough one, from a coarse k-mesh that avoids the points of high symmetry.", "This method can miss carriers that trap themselves on low-spin Co in its oxides, so it may miss one on Ir here, and a shallow level may in truth be deep.", "Only the nearest neighbours are listed, so longer bonds may be left out.", "A shallow level's depth isn't the hybrid's own, since the model takes its mass and permittivity from the study in r²SCAN."], "caution": "Some of these results are doubtful; see the notes after them.", "structure": {"cell": {"a": 8.514}, "sites": [["Ir", "8c", 0.25, 0.25, 0.25], ["As", "24g", 0, 0.1451, 0.3479]], "relaxed_in": "r²SCAN", "starting_structure": "a measured one from the Crystallography Open Database"}, "values": {"host_band_gap_eV": 0.75, "stable_charges": [0, -1], "transition_levels": [{"charges": "0/-1", "above_valence_band_eV": 0.0, "below_conduction_band_eV": 0.75, "kind": "shallow acceptor"}]}, "ground_state": {"method": "r²SCAN", "program": "our DFT code", "energy_above_hull_meV_per_atom": 0, "magnetic_order": "none"}, "notes_on_the_results": {"notes": ["VASP then ran HSE06 on two of the defect's structures and on the perfect cell, with the atoms held. Those are the states that were stable in r²SCAN or might become so, and the hybrid hasn't tested any other charge. The valence-band top is the perfect cell's highest level, moved by r²SCAN's step from its k-point to the true top, and the gap of 0.8 eV is HSE06's by our DFT code. These values leave out spin–orbit coupling, which widens the ground state's gap by 0.03 eV.", "As the Fermi level rises through the gap, the defect's charge goes from 0 to −1. (0/−1) is shallow: no deeper state of its hole was found, and a hydrogen-like model with a calculated band mass of 0.089 free-electron masses binds it by under 0.01 eV. No positive state was found to be stable in the gap.", "Counting from the valence-band top, the study from r²SCAN's energies, in the same gap, has (0/−1) shallow, under 0.01 eV from the valence-band top by a hydrogen-like model.", "At a charge of −1, it has 2 Ir at 2.46 Å and 2 As at 2.46 to 2.58 Å, where As had 2 Ir at 2.45 Å and 2 As at 2.47 to 2.59 Å.", "In HSE06 some of the charge is in a band at a charge of 0, so that state is left out.", "These further numbers aren't settled. A state at a charge of 0 isn't counted, since some of the charge is in a band. If it is counted, then by HSE06's own states, at 0 and −1, (0/−1) lies 0.74 eV inside the valence band. The energy of so spread a hole depends on the cell. At its one k-point, the perfect crystal's highest filled level lies 1.03 eV below the valence-band top, and the hole gains up to 0.11 eV by exchange with itself.", "The remaining notes are on the crystal's structure and ground state.", "In r²SCAN, a gap as narrow as this crystal's is often half the real one, or less."]}, "run_times": {"this_property": ["Our DFT code, r²SCAN single point (16 atoms, 3×3×3 k-mesh): 6 s on 4 vCPUs (AMD EPYC).", "Our DFT code, HSE06 single point (16 atoms, 4×4×4 k-mesh): 39 s on 16 vCPUs (AMD EPYC).", "Our DFT code, r²SCAN single point with band energies (16 atoms, 4×4×4 k-mesh, bands at 4 k-points): 13 s on 4 vCPUs (AMD EPYC).", "Our DFT code, r²SCAN DFPT permittivity and Born charges with their ground state (16 atoms, 3×3×3 k-mesh): 4.1 min on 16 vCPUs (AMD EPYC).", "Our DFT code, r²SCAN DFPT Γ-point phonons with their ground state (16 atoms, 3×3×3 k-mesh): 8.6 min on 16 vCPUs (AMD EPYC).", "pydefect, finite-size charge corrections, 8 runs: 2 s each on 4 vCPUs (Intel Xeon), summing to 16 s.", "Its runs, timed or not, include those on the perfect crystal, and the semilocal search for the defect's structures."]}}